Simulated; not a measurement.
{"series": "Ions by the loss of py from MCp(py), in the gas", "what_changes": "the central atom, M", "about": "These values are gathered from the members' own records, and the series may have further members that aren't given here. A pair of members is compared in the methods that have both. The methods disagree on it if two put it in opposite orders, each by more than any stated margin, and it's otherwise too close to tell if one is within that margin. Signs are counted likewise. A percentage is null where the mean size is within the margin. Agreement between methods doesn't show that they're right.", "quantities": [{"quantity": "the threshold at 0 K of dissociative ionisation, in eV", "methods_and_checks": ["A threshold is the least energy that an electron has to bring for the parts at rest, with no barrier or resonance calculated, and a negative one means that the step gives out energy. Single points in PySCF, in a triple-zeta basis with diffuse functions (quadruple zeta for CCSD(T)), on ωB97X-D3(BJ) structures, with a shared spin–orbit shift and, unless the value is vertical, zero-point energy. A member may never have been made. Each ion has the lowest form that any start reached. Other isomers weren't searched for, and may lie lower. The check that follows covers only the members that are marked as within it. On 16 measured thresholds of dissociative ionisation (of halomethanes, three hydrides and three carbonyls), ωB97M-V is off by a mean of 0.25 eV (2.1%), which passes the limit of 3% that was set beforehand, as do its trends."], "members": [{"member": "e⁻ + CoCp(py) → CoCp⁺ + pyridine + 2 e⁻", "ωB97M-V": 8.11, "PBE0-D3(BJ)": 8.14, "r²SCAN-D4": 8.54, "B2GP-PLYP-D3(BJ)": 8.64}, {"member": "e⁻ + RhCp(py) → RhCp⁺ + pyridine + 2 e⁻", "note": "RhCp(py) has 4 further Rh–C contacts at a bonding distance (2.09, 2.10, 2.12 Å).", "ωB97M-V": 8.45, "PBE0-D3(BJ)": 8.58, "r²SCAN-D4": 8.77, "B2GP-PLYP-D3(BJ)": 8.99}, {"member": "e⁻ + IrCp(py) → IrCp⁺ + pyridine + 2 e⁻", "note": "IrCp(py) has 4 further Ir–C contacts at a bonding distance (2.10, 2.11, 2.12 Å).", "ωB97M-V": 9.92, "PBE0-D3(BJ)": 10.05, "r²SCAN-D4": 10.13, "B2GP-PLYP-D3(BJ)": 10.25}, {"member": "e⁻ + CuCp(py) → CuCp⁺ + pyridine + 2 e⁻", "ωB97M-V": 9.04, "PBE0-D3(BJ)": 9.08, "r²SCAN-D4": 9.31, "B2GP-PLYP-D3(BJ)": 9.32}], "agreement": {"margin": 0.05, "all methods": {"on_each_member's_sign": {"agree": 4, "disagree": 0}, "on_each_pair's_order": {"agree": 6, "disagree": 0}}, "PBE0-D3(BJ) against ωB97M-V": {"on_each_member's_sign": {"agree": 4, "disagree": 0}, "on_each_pair's_order": {"agree": 6, "disagree": 0}, "mean_difference": 0.0825, "mean_absolute_difference_as_percent_of_the_mean_size": 0.9, "mean_absolute_difference_in_changes_between_members_as_percent_of_their_mean_size": 6.5}, "r²SCAN-D4 against ωB97M-V": {"on_each_member's_sign": {"agree": 4, "disagree": 0}, "on_each_pair's_order": {"agree": 6, "disagree": 0}, "mean_difference": 0.308, "mean_absolute_difference_as_percent_of_the_mean_size": 3.5, "mean_absolute_difference_in_changes_between_members_as_percent_of_their_mean_size": 11.8}, "B2GP-PLYP-D3(BJ) against ωB97M-V": {"on_each_member's_sign": {"agree": 4, "disagree": 0}, "on_each_pair's_order": {"agree": 6, "disagree": 0}, "mean_difference": 0.42, "mean_absolute_difference_as_percent_of_the_mean_size": 4.7, "mean_absolute_difference_in_changes_between_members_as_percent_of_their_mean_size": 16.3}}}, {"quantity": "the threshold at 0 K of dissociative attachment, with the electron on what remains, in eV", "methods_and_checks": ["A threshold is the least energy that an electron has to bring for the parts at rest, with no barrier or resonance calculated, and a negative one means that the step gives out energy. Single points in PySCF, in a triple-zeta basis with diffuse functions (quadruple zeta for CCSD(T)), on ωB97X-D3(BJ) structures, with a shared spin–orbit shift and, unless the value is vertical, zero-point energy. A member may never have been made. Each ion has the lowest form that any start reached. Other isomers weren't searched for, and may lie lower. Thresholds of attachment aren't checked against measurements."], "members": [{"member": "e⁻ + CoCp(py) → CoCp⁻ + pyridine", "note": "CoCp⁻ keeps 1 imaginary mode, of up to 175i cm⁻¹, which pushing the atoms that way didn't remove.", "ωB97M-V": 0.72, "PBE0-D3(BJ)": 0.69, "r²SCAN-D4": 0.82, "B2GP-PLYP-D3(BJ)": 0.81}, {"member": "e⁻ + RhCp(py) → RhCp⁻ + pyridine", "note": "RhCp(py) has 4 further Rh–C contacts at a bonding distance (2.09, 2.10, 2.12 Å).", "ωB97M-V": 1.38, "PBE0-D3(BJ)": 1.41, "r²SCAN-D4": 1.51, "B2GP-PLYP-D3(BJ)": 1.95}, {"member": "e⁻ + IrCp(py) → IrCp⁻ + pyridine", "note": "IrCp(py) has 4 further Ir–C contacts at a bonding distance (2.10, 2.11, 2.12 Å).", "ωB97M-V": 2.45, "PBE0-D3(BJ)": 2.51, "r²SCAN-D4": 2.33, "B2GP-PLYP-D3(BJ)": 2.76}, {"member": "e⁻ + CuCp(py) → CuCp⁻ + pyridine", "note": "CuCp⁻ keeps 1 imaginary mode, of up to 67i cm⁻¹, which pushing the atoms that way didn't remove.", "ωB97M-V": 0.8, "PBE0-D3(BJ)": 0.77, "r²SCAN-D4": 0.9, "B2GP-PLYP-D3(BJ)": 0.93}], "agreement": {"margin": 0.05, "all methods": {"on_each_member's_sign": {"agree": 4, "disagree": 0}, "on_each_pair's_order": {"agree": 6, "disagree": 0}}, "PBE0-D3(BJ) against ωB97M-V": {"on_each_member's_sign": {"agree": 4, "disagree": 0}, "on_each_pair's_order": {"agree": 6, "disagree": 0}, "mean_difference": 0.0075, "mean_absolute_difference_as_percent_of_the_mean_size": 2.8, "mean_absolute_difference_in_changes_between_members_as_percent_of_their_mean_size": 5.7}, "r²SCAN-D4 against ωB97M-V": {"on_each_member's_sign": {"agree": 4, "disagree": 0}, "on_each_pair's_order": {"agree": 6, "disagree": 0}, "mean_difference": 0.0525, "mean_absolute_difference_as_percent_of_the_mean_size": 8.4, "mean_absolute_difference_in_changes_between_members_as_percent_of_their_mean_size": 13.0}, "B2GP-PLYP-D3(BJ) against ωB97M-V": {"on_each_member's_sign": {"agree": 4, "disagree": 0}, "on_each_pair's_order": {"agree": 6, "disagree": 0}, "mean_difference": 0.275, "mean_absolute_difference_as_percent_of_the_mean_size": 20.6, "mean_absolute_difference_in_changes_between_members_as_percent_of_their_mean_size": 28.1}}}]}